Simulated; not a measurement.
{"formula": "Na2Li2SrBi2", "space_group": "R-3m", "property": "spin–orbit splittings at the band edges", "method": {"name": "r²SCAN with spin–orbit coupling", "program": "dft", "known_error": "In our tests on 11 semiconductors with no atom heavier than tellurium, r²SCAN's split-off energies were typically 5% under the measured ones (in Carrier and Wei, arXiv:cond-mat/0403409), while its gaps are usually too narrow, and its spin splittings have had only one test against measurement (Sakano et al., arXiv:1205.3005)."}, "notes": ["The bands, and so the gap, were made self-consistent with spin–orbit coupling, with no atom moved.", "The crystal has an inversion, which with time reversal keeps every level twofold, so no band's spins are split.", "The remaining notes are on the crystal's structure and ground state.", "The ground state's two gaps alone don't show whether spin–orbit coupling has inverted the bands.", "Without spin–orbit coupling, the gap in r²SCAN+rVV10 of a compound of Pb, Bi or Po can be far wider than the real one, as it is in PbTe and Bi₂Te₃.", "With spin–orbit coupling a gap in r²SCAN+rVV10 is usually too narrow, unless the bands are inverted, so it needn't be nearer the real one than the gap without."], "caution": "Some of these results are doubtful; see the notes after them.", "values": {"r²SCAN_gap_without_the_coupling_eV": 0.91, "r²SCAN_gap_with_the_coupling_eV": 0.38, "valence_top_at": "Γ", "conduction_bottom_at": "Γ", "valence_spin_splitting_meV": 0, "valence_spin_splitting_coefficient_α_eV_Å": 0, "conduction_spin_splitting_meV": 0, "conduction_spin_splitting_coefficient_α_eV_Å": 0}, "structure": {"cell": {"a": 4.953, "c": 27.357}, "sites": [["Na", "6c", 0, 0, 0.1357], ["Li", "6c", 0, 0, 0.4124], ["Sr", "3a", 0, 0, 0], ["Bi", "6c", 0, 0, 0.2566]], "relaxed_in": "r²SCAN+rVV10", "starting_structure": "a calculated one from the Alexandria database"}, "ground_state": {"method": "r²SCAN+rVV10", "program": "dft", "energy_above_hull_meV_per_atom": 9, "magnetic_order": "none"}, "notes_on_the_results": {"notes": ["In so narrow a gap the coupling may have inverted the bands, which this calculation doesn't check.", "Without the coupling, neither edge is a threefold level that lies clear of the other bands, so no split-off energy is given."]}, "run_times": {"this_property": ["r²SCAN single point, 2 runs (7 atoms): 3 s (50 k-points) and 4 s (242 k-points) on 4 vCPUs (AMD EPYC).", "r²SCAN single point with band energies, 2 runs (7 atoms, 196 k-points): 6 s (bands at 7 k-points) and 14 s (bands at 94 k-points) on 4 vCPUs.", "r²SCAN+SOC single point with band energies (7 atoms, 100 k-points, with a search for the band edges over many further k-points): 8 s on 16 vCPUs (Intel Xeon).", "Together these used 3.9 vCPU-minutes."]}}